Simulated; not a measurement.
{"formula": "BaErAgS3", "space_group": "C2/m", "property": "electric field gradients and quadrupole couplings", "method": {"name": "r²SCAN", "program": "our DFT code", "known_error": "In our tests on 74 crystals, 83 quadrupole couplings of various elements lay typically 10% from the measured ones, and within 25% four times in five, though small ones can be far off."}, "notes": ["The gradients are for atoms at rest. Vzz is the tensor's principal value of largest size. A coupling is the size of eQVzz/h, for the isotope's tabulated quadrupole moment Q (Stone, IAEA, INDC(NDS)-0833, 2021). A site's number counts its element's sites in the structure's order.", "Any hyperfine field from the 4f moments of Er is left out.", "The remaining notes are on the crystal's structure and ground state.", "Er is calculated as trivalent, with its 4f electrons held in the core, so their moment and levels are left out. Its PAW file is pslibrary's, regenerated with an added f projector that was set by agreement with VASP.", "r²SCAN puts Cu's and Ag's filled d levels too high, so such a compound's gap is typically 0.6 to 1.1 eV too narrow, and can close."], "values": {"sites": {"Ag": {"Vzz_1e21_V_per_m2": -5.57, "asymmetry": 0.33}, "Ba": {"Vzz_1e21_V_per_m2": -4.82, "asymmetry": 0.67, "isotope": "137Ba", "quadrupole_coupling_size_MHz": 27.5, "highest_NQR_line_MHz": 14.8}, "Er": {"Vzz_1e21_V_per_m2": null}, "S1": {"Vzz_1e21_V_per_m2": 9.88, "asymmetry": 0.08, "Vzz_axis": "along c (towards a neighbouring Ag)", "isotope": "33S", "quadrupole_coupling_size_MHz": 16.6, "highest_NQR_line_MHz": 8.3}, "S2": {"Vzz_1e21_V_per_m2": -4.67, "asymmetry": 0.25, "Vzz_axis": "along a", "isotope": "33S", "quadrupole_coupling_size_MHz": 7.84, "highest_NQR_line_MHz": 3.96}, "S3": {"Vzz_1e21_V_per_m2": -0.85, "asymmetry": 0.08, "Vzz_axis": "at 61° to its shortest bond (to Er)", "isotope": "33S", "quadrupole_coupling_size_MHz": 1.43, "highest_NQR_line_MHz": 0.716}, "S4": {"Vzz_1e21_V_per_m2": 2.47, "asymmetry": 0.75, "Vzz_axis": "towards a neighbouring Ag", "isotope": "33S", "quadrupole_coupling_size_MHz": 4.15, "highest_NQR_line_MHz": 2.26}}}, "structure": {"cell": {"a": 17.442, "b": 4.03, "c": 8.553, "beta": 102.87}, "sites": [["Ag", "4i", 0.0188, 0, 0.7104], ["Ba", "4i", 0.3642, 0, 0.9296], ["Er", "4i", 0.3363, 0, 0.4198], ["S", "2a", 0, 0, 0], ["S", "2d", 0, 0.5, 0.5], ["S", "4i", 0.1748, 0, 0.3707], ["S", "4i", 0.1763, 0, 0.7997]], "relaxed_in": "r²SCAN", "starting_structure": "a measured one from the Crystallography Open Database"}, "ground_state": {"method": "r²SCAN", "program": "our DFT code", "energy_above_hull_meV_per_atom": 11, "magnetic_order_without_4f_moments": "none"}, "notes_on_the_results": {"notes": ["In 10²¹ V/m², Vzz comes out as −4.8 (asymmetry 0.52) at Er. That isn't given as a value, since the 4f electrons are frozen as a round shell, which leaves out their own gradient.", "By Löwdin's projections, S1's p orbital along the axis of Vzz holds 1.56 electrons, and the two across it 1.65 each on average; S2's p orbital along the axis of Vzz holds 1.66 electrons, and the two across it 1.64 each on average; S4's p orbital along the axis of Vzz holds 1.61 electrons, and the two across it 1.62 each on average. These counts move charge from anions to cations, so they compare only between sites with like neighbours, and to about 0.03 electron. In our tests an imbalance of under 0.2 electron followed the gradient poorly."]}, "run_times": {"this_property": ["Our DFT code, r²SCAN single point with electric field gradients (12 atoms, 162 k-points): 22 s on 4 vCPUs (Intel Xeon).", "Our DFT code, r²SCAN single point (12 atoms, 162 k-points): 40 s on 4 vCPUs (AMD EPYC).", "Together these used 4.1 vCPU-minutes."]}}